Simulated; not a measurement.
{"formula": "Cs3In2H4", "space_group": "C2/c", "property": "electric field gradients and quadrupole couplings", "method": {"name": "r²SCAN+rVV10", "program": "dft", "known_error": "In our tests on 74 crystals, 83 quadrupole couplings of various elements lay typically 10% from the measured ones, and within 25% four times in five, though small ones can be far off."}, "notes": ["The gradients are for atoms at rest. Vzz is the tensor's principal value of largest size. A coupling is the size of eQVzz/h, for the isotope's tabulated quadrupole moment Q (Stone, IAEA, INDC(NDS)-0833, 2021). A site's number counts its element's sites in the structure's order.", "Spin–orbit coupling is left out, which can move the gradients at and beside In. In our tests it moved some heavy elements' by next to nothing, and Bi's in Bi₂Se₃ by over half.", "Our tests had no ²H."], "structure": {"cell": {"a": 14.636, "b": 7.005, "c": 11.335, "beta": 110.68}, "sites": [["Cs", "4e", 0, 0.231, 0.25], ["Cs", "8f", 0.1454, 0.3084, 0.6554], ["In", "8f", 0.1507, 0.1921, 0.9908], ["H", "8f", 0.0753, 0.4057, 0.9124], ["H", "8f", 0.1562, 0.2627, 0.1521]], "relaxed_in": "r²SCAN+rVV10", "starting_structure": "a calculated one from the Alexandria database"}, "values": {"sites": {"Cs1": {"Vzz_1e21_V_per_m2": -5.58, "asymmetry": 0.47, "isotope": "133Cs", "quadrupole_coupling_size_MHz": 0.463, "highest_NQR_line_MHz": 0.097}, "Cs2": {"Vzz_1e21_V_per_m2": 4.45, "asymmetry": 0.66, "isotope": "133Cs", "quadrupole_coupling_size_MHz": 0.369, "highest_NQR_line_MHz": 0.075}, "In": {"Vzz_1e21_V_per_m2": -12.1, "asymmetry": 0.55, "Vzz_axis": "at 45° to the line to its nearest atom, an H", "isotope": "115In", "quadrupole_coupling_size_MHz": 226, "highest_NQR_line_MHz": 36.7}, "H1": {"Vzz_1e21_V_per_m2": 0.55, "asymmetry": 0.0, "isotope": "2H", "quadrupole_coupling_size_MHz": 0.038, "highest_NQR_line_MHz": 0.028}, "H2": {"Vzz_1e21_V_per_m2": 0.55, "asymmetry": 0.08, "isotope": "2H", "quadrupole_coupling_size_MHz": 0.038, "highest_NQR_line_MHz": 0.029}}}, "ground_state": {"method": "r²SCAN+rVV10", "program": "dft", "energy_above_hull_meV_per_atom": 72, "magnetic_order": "none"}, "notes_on_the_results": {"notes": ["By Löwdin's projections, In's p orbital along the axis of Vzz holds 0.76 electrons, and the two across it 0.62 each on average. These counts move charge from anions to cations, so they compare only between sites with like neighbours, and to about 0.03 electron. In our tests an imbalance of under 0.2 electron followed the gradient poorly.", "At Cs1, Cs2, H1 and H2, a coarser mesh of k-points may change the gradient by up to a quarter, or by 0.04 × 10²¹ V/m² where it is small."]}, "run_times": {"this_property": ["r²SCAN+rVV10 single point with electric field gradients, 2 runs (18 atoms): 21 s (192 k-points) and 43 s (405 k-points) on 16 vCPUs (Intel Xeon).", "r²SCAN+rVV10 single point (18 atoms, 192 k-points): 36 s on 16 vCPUs (Intel Xeon).", "Together these used 27 vCPU-minutes."]}}